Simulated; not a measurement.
{"material": "amorphous SiO₂/largely crystalline HfO₂ with an oxide layer of 50% Ge and 50% Sr, at 3.6×10¹⁴ cations/cm²", "family": "thinner and thicker dipole layers between amorphous silica and largely crystalline hafnia", "design": {"dopant": "Sr", "codopant": "Ge", "share": 50, "cations": 4}, "added_cations_1e14_per_cm2": {"Ge": 1.81, "Sr": 1.81}, "method": "Learned potentials made this structure. NEP89 quenched the two films, and PET-MAD relaxed them, and then, with every mass set to 25 u, melted the middle of the stack at 5000 K, held it at 3200 K for 4.5 ps, cooled it to 1400 K in 9 ps and then to 100 K, and relaxed it. r²SCAN at 500 eV (PAW, Γ point, dipole correction) then relaxed it for up to 12 steps, towards 0.12 eV/Å. Atoms tagged 0 stayed where the potentials put them, and those tagged 2 moved as one body. The undoped stacks' and crystalline oxides' values were calculated beforehand in the DFT code, with the same PAW files. A threshold shift is the vacuum step of a blank, which is the same stack with a layer of HfO₂, less this stack's. The blank's layer has as many cations as this one. What HSE06 adds to the blank is taken from a blank with eight. No cell was tested for whether bonds still join the silica to the hafnia.", "check_against_measurements": "At this dose the method failed its check. With La, Al and Y, mean shifts from the blank were 0.165 V off, where predicting no shift gives 0.166, though the three came out in the measured order. From the stack with no layer, which wasn't the check's zero, they were 0.05 V off. The measured values were interpolated or scaled from other doses, and the other elements and quantities are unchecked at this one. No measured shift was compared for Ge. Measured with Sr alone, in other stacks: the most negative of five caps of unknown dose (Kirsch et al., Applied Physics Letters, 2008), whose shifts were 0.25 to 0.6 V in size (Sivasubramani et al., VLSI Symposium 2007).", "limits": "There is no silicon channel, gate metal or fixed charge, and the layer was put at the interface by hand. The potentials have no explicit long-range electrostatics. PET-MAD's energies favour large dipoles more than r²SCAN's do, so it probably exaggerates differences between layers. The slab's free faces can set its gap. The melt's height is fixed by an assumed volume for each oxide, which the added thickness mostly repeats.", "note": "This is one small glass. Its step scatters from glass to glass by 0.6 to 1.2 V, depending on the layer, so only the mean of many is a prediction. A state's shares are as the DFT code divides it among the atoms, and another division would give other shares.", "zero_of_the_shifts": "The blank only adds HfO₂ to HfO₂, which should shift nothing, yet its vacuum step lies 0.21 ± 0.05 V from that of the stack with no layer, for an unknown cause. So the zero of these shifts is unsure by about that much, and those from the blank were mostly more negative than the measured ones.", "threshold_shift_of_all_cells_V": {"mean": -0.44, "standard_error": 0.072, "cells": 128, "mean_from_the_stack_with_no_layer": -0.226}, "r2SCAN": {"vacuum_step_hafnia_less_silica_eV": -1.248, "slab_gap_eV": 4.157, "highest_filled_state_shares": {"O": 0.94, "Si": 0.04, "Hf": 0.0, "Sr": 0.01, "Ge": 0.0}, "lowest_empty_state_shares": {"O": 0.39, "Si": 0.0, "Hf": 0.61, "Sr": 0.0, "Ge": 0.0}, "threshold_shift_V": -0.423, "largest_force_left_eV_per_angstrom": 0.099, "dopants": {"Ge": {"effective_coordination_number": 4.47, "oxygen_bond_angstrom": 1.793, "share_of_its_oxygens_on_Si": 0.62, "share_of_its_oxygens_on_Hf": 0.38}, "Sr": {"effective_coordination_number": 5.53, "oxygen_bond_angstrom": 2.573, "share_of_its_oxygens_on_Si": 0.69, "share_of_its_oxygens_on_Hf": 0.54}}, "Si_O_Si_bridges": 43, "oxygens_on_one_Si": 10, "O_O_bonds": 0}, "structure_from_the_learned_potentials": {"cell_angstrom": [10.5, 10.5, 28.0], "elements": "O Si O O O O O O O O O O O Si Si Si O O Si Si O O O O Si Si O Si Si O Si O Si O O O O Si O Si Si O O O Si O O O O O Si O O O O O O O Si O Si O Si O O Si Si Si Si O O O Hf O O Hf Hf O O O O O O O O O O O O Hf O O O Hf O Hf O O O O O O Hf O Hf O O Hf Hf Hf O O Hf O O O Hf Hf O O O O Hf O Hf Hf O Hf O Hf O Hf O O Hf Hf O O O Hf O O O Hf Sr O O O Ge O Sr O O Ge", "tags": "0110011100010000110011011111000110010011100000101001011000011110001100111112112222211121222111121121222111221121222211221121212211222112221112121111111111", "positions_angstrom": [[9.02, 7.674, 6.158], [7.837, 10.4, 14.898], [2.012, 6.355, 13.295], [6.569, 7.898, 8.768], [5.704, 0.952, 7.81], [2.2, 2.147, 12.78], [7.004, 6.316, 13.009], [0.792, 7.04, 10.477], [7.184, 9.766, 6.22], [5.627, 4.313, 5.592], [6.888, 3.154, 7.477], [3.902, 6.62, 15.214], [9.786, 10.264, 6.118], [10.114, 6.482, 6.496], [3.222, 9.884, 6.438], [6.782, 3.162, 5.849], [9.438, 10.412, 14.874], [3.504, 10.38, 12.121], [4.653, 4.762, 6.858], [9.652, 3.538, 6.133], [5.752, 6.064, 10.518], [1.646, 9.468, 9.706], [3.261, 10.345, 7.99], [5.873, 2.7, 9.833], [5.951, 5.6, 12.084], [1.96, 7.877, 9.794], [2.671, 1.434, 10.173], [3.576, 6.629, 13.67], [9.175, 4.836, 8.755], [6.327, 1.685, 5.358], [5.993, 0.391, 6.286], [8.742, 7.465, 10.371], [3.215, 1.434, 11.735], [0.166, 2.249, 5.991], [3.303, 5.57, 6.434], [9.941, 6.276, 12.527], [5.41, 5.811, 7.824], [2.508, 6.942, 6.85], [7.518, 9.71, 10.641], [6.128, 2.563, 11.417], [7.91, 8.591, 9.519], [2.224, 7.022, 8.443], [3.272, 8.268, 6.358], [9.987, 6.098, 8.088], [8.67, 9.215, 6.649], [1.891, 0.118, 5.817], [7.188, 10.138, 13.372], [4.352, 3.371, 7.695], [9.551, 10.37, 12.269], [10.084, 5.055, 5.686], [0.534, 0.724, 6.521], [9.75, 4.892, 10.292], [1.067, 7.062, 6.139], [0.073, 5.765, 15.005], [6.446, 3.993, 12.082], [8.748, 9.251, 8.27], [8.274, 3.358, 5.277], [9.363, 3.619, 7.716], [5.638, 2.512, 8.283], [4.69, 2.055, 11.978], [2.836, 8.895, 12.141], [7.382, 1.573, 11.71], [9.89, 6.432, 10.89], [4.597, 10.316, 5.718], [0.81, 0.624, 8.15], [6.348, 6.304, 9.024], [0.496, 6.654, 13.728], [7.96, 0.052, 11.972], [2.168, 0.381, 9.04], [7.698, 5.417, 9.019], [7.123, 9.197, 15.732], [3.188, 7.933, 10.869], [0.18, 7.1, 16.643], [3.768, 8.247, 13.324], [7.143, 9.156, 18.784], [1.954, 0.773, 22.29], [1.926, 9.796, 18.538], [7.308, 6.252, 18.905], [3.703, 7.172, 22.722], [3.703, 9.979, 22.663], [7.202, 9.981, 22.67], [7.205, 1.922, 22.721], [3.703, 4.729, 22.668], [8.648, 1.313, 17.853], [7.197, 3.622, 18.978], [5.615, 6.637, 17.164], [8.943, 4.776, 20.714], [0.11, 8.099, 14.453], [8.952, 7.497, 20.907], [8.952, 0.775, 22.293], [5.452, 10.024, 20.709], [5.479, 3.751, 16.96], [9.276, 8.62, 17.199], [5.16, 10.025, 18.522], [1.95, 6.025, 16.876], [1.954, 6.024, 22.295], [0.083, 6.096, 18.461], [4.443, 5.654, 12.735], [8.942, 10.025, 20.709], [0.507, 0.625, 17.951], [7.201, 4.732, 22.676], [5.452, 4.776, 20.713], [5.454, 0.774, 22.294], [1.96, 3.236, 17.337], [5.535, 5.111, 18.584], [3.656, 8.712, 19.102], [3.703, 1.92, 22.72], [0.204, 3.36, 21.195], [0.019, 2.436, 17.21], [1.917, 4.894, 18.538], [1.951, 4.771, 20.712], [3.369, 0.737, 18.395], [3.705, 8.61, 21.192], [1.954, 2.245, 20.903], [5.453, 7.497, 20.909], [1.951, 10.02, 20.707], [3.613, 7.304, 17.053], [8.854, 5.023, 18.513], [0.201, 9.979, 22.66], [0.204, 7.172, 22.72], [5.679, 1.274, 17.742], [3.679, 6.03, 18.686], [0.204, 8.609, 21.19], [3.416, 1.762, 15.427], [7.203, 3.365, 21.197], [9.191, 10.027, 18.563], [7.205, 7.173, 22.723], [3.704, 3.361, 21.194], [0.058, 3.583, 18.984], [7.169, 2.463, 17.118], [0.205, 1.92, 22.719], [8.952, 6.026, 22.298], [5.456, 2.247, 20.908], [4.682, 9.133, 16.831], [7.322, 7.723, 17.178], [5.454, 6.025, 22.298], [8.953, 2.249, 20.906], [0.202, 4.73, 22.666], [7.228, 1.354, 15.382], [3.86, 2.418, 17.374], [3.812, 3.583, 19.064], [1.953, 7.494, 20.905], [8.605, 6.271, 16.654], [7.203, 8.614, 21.195], [8.362, 4.986, 14.36], [1.255, 8.963, 12.392], [0.242, 8.885, 19.207], [1.818, 8.519, 16.997], [0.134, 9.758, 13.64], [8.854, 3.691, 16.822], [4.791, 10.134, 14.628], [0.52, 2.486, 15.242], [1.563, 0.021, 14.403], [1.893, 1.736, 14.503]]}, "structure_after_r2SCAN": {"cell_angstrom": [10.5, 10.5, 28.0], "elements": "O Si O O O O O O O O O O O Si Si Si O O Si Si O O O O Si Si O Si Si O Si O Si O O O O Si O Si Si O O O Si O O O O O Si O O O O O O O Si O Si O Si O O Si Si Si Si O O O Hf O O Hf Hf O O O O O O O O O O O O Hf O O O Hf O Hf O O O O O O Hf O Hf O O Hf Hf Hf O O Hf O O O Hf Hf O O O O Hf O Hf Hf O Hf O Hf O Hf O O Hf Hf O O O Hf O O O Hf Sr O O O Ge O Sr O O Ge", "tags": "0110011100010000110011011111000110010011100000101001011000011110001100111112112222211121222111121121222111221121222211221121212211222112221112121111111111", "positions_angstrom": [[9.02, 7.674, 6.158], [7.619, 10.13, 14.792], [1.802, 6.17, 13.18], [6.569, 7.898, 8.768], [5.704, 0.952, 7.81], [2.079, 2.037, 12.743], [6.799, 6.241, 13.089], [0.727, 7.031, 10.432], [7.184, 9.766, 6.22], [5.627, 4.313, 5.592], [6.888, 3.154, 7.477], [3.629, 6.252, 15.123], [9.786, 10.264, 6.118], [10.114, 6.482, 6.496], [3.222, 9.884, 6.438], [6.782, 3.162, 5.849], [9.218, 10.178, 14.849], [3.391, 10.277, 12.172], [4.653, 4.762, 6.858], [9.652, 3.538, 6.133], [5.734, 6.044, 10.504], [1.642, 9.461, 9.693], [3.261, 10.345, 7.99], [5.828, 2.662, 9.844], [5.819, 5.555, 12.068], [1.918, 7.864, 9.786], [2.674, 1.403, 10.182], [3.359, 6.437, 13.586], [9.175, 4.836, 8.755], [6.327, 1.685, 5.358], [5.993, 0.391, 6.286], [8.69, 7.475, 10.361], [3.154, 1.336, 11.758], [0.166, 2.249, 5.991], [3.303, 5.57, 6.434], [9.759, 6.214, 12.454], [5.41, 5.811, 7.824], [2.508, 6.942, 6.85], [7.461, 9.748, 10.557], [6.049, 2.503, 11.43], [7.889, 8.602, 9.497], [2.224, 7.022, 8.443], [3.272, 8.268, 6.358], [9.987, 6.098, 8.088], [8.67, 9.215, 6.649], [1.891, 0.118, 5.817], [7.05, 9.93, 13.237], [4.352, 3.371, 7.695], [9.453, 10.326, 12.262], [10.084, 5.055, 5.686], [0.534, 0.724, 6.521], [9.745, 4.867, 10.273], [1.067, 7.062, 6.139], [-0.162, 5.566, 14.889], [6.335, 3.947, 12.082], [8.748, 9.251, 8.27], [8.274, 3.358, 5.277], [9.363, 3.619, 7.716], [5.638, 2.512, 8.283], [4.633, 1.944, 11.995], [2.693, 8.798, 12.169], [7.317, 1.544, 11.758], [9.83, 6.422, 10.844], [4.597, 10.316, 5.718], [0.81, 0.624, 8.15], [6.348, 6.304, 9.024], [0.308, 6.497, 13.662], [7.872, 0.001, 11.938], [2.168, 0.381, 9.04], [7.698, 5.417, 9.019], [6.872, 8.924, 15.585], [3.116, 7.881, 10.886], [-0.098, 6.818, 16.565], [3.542, 8.082, 13.373], [6.835, 8.823, 18.644], [1.634, 0.434, 22.144], [1.612, 9.484, 18.404], [7.018, 5.934, 18.769], [3.384, 6.833, 22.575], [3.383, 9.64, 22.516], [6.882, 9.642, 22.524], [6.885, 1.583, 22.574], [3.384, 4.39, 22.521], [8.333, 1.001, 17.732], [6.901, 3.294, 18.844], [5.32, 6.312, 17.051], [8.624, 4.437, 20.568], [-0.04, 7.929, 14.402], [8.633, 7.158, 20.76], [8.633, 0.436, 22.146], [5.132, 9.685, 20.562], [5.184, 3.44, 16.858], [8.961, 8.304, 17.071], [4.856, 9.698, 18.378], [1.652, 5.706, 16.773], [1.634, 5.685, 22.148], [-0.218, 5.762, 18.355], [4.264, 5.56, 12.592], [8.623, 9.686, 20.562], [0.188, 0.284, 17.785], [6.882, 4.392, 22.529], [5.133, 4.436, 20.567], [5.135, 0.435, 22.147], [1.659, 2.886, 17.235], [5.24, 4.796, 18.457], [3.345, 8.381, 18.948], [3.384, 1.581, 22.574], [-0.115, 3.021, 21.048], [-0.289, 2.108, 17.068], [1.613, 4.556, 18.406], [1.632, 4.432, 20.565], [3.078, 0.403, 18.258], [3.386, 8.27, 21.045], [1.635, 1.906, 20.756], [5.134, 7.158, 20.762], [1.631, 9.681, 20.561], [3.324, 6.977, 16.945], [8.551, 4.702, 18.376], [-0.118, 9.64, 22.513], [-0.115, 6.833, 22.574], [5.384, 0.929, 17.555], [3.379, 5.698, 18.564], [-0.116, 8.27, 21.044], [3.209, 1.564, 15.324], [6.884, 3.026, 21.051], [8.88, 9.71, 18.427], [6.885, 6.834, 22.576], [3.385, 3.022, 21.048], [-0.264, 3.239, 18.836], [6.871, 2.161, 16.981], [-0.114, 1.581, 22.573], [8.633, 5.687, 22.151], [5.136, 1.908, 20.762], [4.435, 8.789, 16.696], [7.016, 7.412, 17.027], [5.135, 5.686, 22.152], [8.634, 1.91, 20.76], [-0.117, 4.391, 22.519], [6.946, 1.064, 15.25], [3.583, 2.102, 17.277], [3.502, 3.265, 18.942], [1.634, 7.155, 20.758], [8.32, 5.957, 16.526], [6.884, 8.275, 21.048], [8.164, 4.716, 14.241], [1.11, 8.866, 12.356], [-0.066, 8.552, 19.056], [1.541, 8.209, 16.868], [-0.036, 9.596, 13.617], [8.558, 3.371, 16.67], [4.633, 9.977, 14.6], [0.26, 2.29, 15.105], [1.368, -0.134, 14.391], [1.685, 1.582, 14.426]]}, "run_times": ["melt and quench of 2 cells with the learned potential PET-MAD, 64 runs (154 atoms): 1,842 to 5,367 s each on 4 vCPUs (AMD EPYC, Intel Xeon).", "r²SCAN relaxation, 128 runs (154 atoms): 109 to 813 s each on 16 vCPUs (AMD EPYC, Intel Xeon).", "HSE06 single point, 4 runs (154 atoms): 447 to 645 s each on 16 vCPUs (AMD EPYC)."]}